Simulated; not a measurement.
{"formula": "Ti3Ni20B6", "space_group": "Fm-3m", "property": "phonon spectrum", "method": {"name": "harmonic phonons by finite displacements in r²SCAN", "program": "The DFT code for the forces and phonopy 4.13 for the interpolation, with our own scripts for the force constants and sums", "known_error": "In our tests on crystals that r²SCAN makes metals without moments, the entropy at 298 K was typically 2% from the measured one and at worst 13% too low (13 crystals), the highest optical frequency at Γ, without any longitudinal shift, typically 4% and at worst 14% (14), and the zone's boundary wasn't tested."}, "notes": ["The force constants are from frozen waves at 3 distinct wavevectors, on a superlattice that is at least 14 Å across.", "The electrons are smeared by 0.15 eV, which weakens any anomaly that comes from the Fermi surface.", "The sums over the modes are given whether or not the crystal survives to each temperature, and leave out anharmonicity, thermal expansion and the electrons' part.", "The k-points can move a metal's low modes far: in our tests a denser mesh raised one by half in one metal, and made a large imaginary one real in another.", "An instability that the Fermi surface causes between the calculated wavevectors could be missed, as could a weak one to a uniform strain.", "The Debye temperature is that of a Debye spectrum with the same mean frequency, and can lie far from the usual one, which rests on the sound waves.", "The dispersion's lines are in the reciprocal axes of the conventional cell, and run from Γ up to the wave that doubles the primitive cell. A point with * is interpolated, which is least sure for the lowest branches, and can make a real mode imaginary."], "values": {"has_imaginary_modes": false, "highest_frequency_cm-1": 575, "optical_frequencies_at_gamma_cm-1": [131, 131, 131, 135, 135, 135, 146, 146, 153, 153, 153, 171, 182, 182, 182, 186, 186, 186, 189, 189, 190, 190, 190, 191, 191, 191, 196, 203, 203, 203, 210, 210, 210, 211, 211, 216, 216, 216, 232, 232, 232, 240, 263, 267, 267, 267, 275, 275, 275, 275, 275, 275, 281, 281, 281, 286, 286, 286, 290, 290, 297, 297, 297, 311, 311, 317, 469, 469, 473, 473, 473, 506, 531, 531, 531, 553, 553, 553, 568, 568, 568, 571, 571, 571], "frequencies_at_zone_boundary_cm-1": {"L": [91, 91, 92, 92, 129, 133, 133, 133, 145, 145, 152, 152, 152, 162, 163, 170, 174, 174, 182, 182, 184, 184, 191, 191, 193, 198, 200, 202, 202, 202, 202, 203, 210, 210, 211, 216, 216, 220, 221, 221, 222, 222, 224, 233, 233, 243, 247, 260, 260, 262, 262, 266, 266, 271, 275, 275, 277, 278, 280, 291, 291, 299, 302, 302, 304, 304, 305, 305, 319, 469, 469, 470, 470, 487, 493, 540, 542, 542, 545, 552, 552, 557, 557, 560, 569, 569, 575], "X": [103, 103, 107, 107, 117, 120, 136, 136, 146, 146, 147, 147, 152, 156, 160, 171, 174, 176, 183, 183, 184, 185, 193, 193, 198, 199, 204, 204, 206, 207, 207, 208, 209, 209, 210, 216, 216, 221, 221, 221, 222, 230, 234, 235, 242, 242, 244, 245, 245, 252, 258, 258, 264, 268, 268, 275, 276, 276, 285, 285, 286, 288, 302, 303, 304, 314, 314, 315, 317, 462, 475, 475, 476, 478, 493, 532, 547, 547, 550, 554, 554, 554, 560, 560, 567, 567, 571]}, "dispersion_cm-1": {"(ζ, 0, 0)": {"ζ = 0": [0, 0, 0, 131, 131, 131, 135, 135, 135, 146, 146, 153, 153, 153, 171, 182, 182, 182, 186, 186, 186, 189, 189, 190, 190, 190, 191, 191, 191, 196, 203, 203, 203, 210, 210, 210, 211, 211, 216, 216, 216, 232, 232, 232, 240, 263, 267, 267, 267, 275, 275, 275, 275, 275, 275, 281, 281, 281, 286, 286, 286, 290, 290, 297, 297, 297, 311, 311, 317, 469, 469, 473, 473, 473, 506, 531, 531, 531, 553, 553, 553, 568, 568, 568, 571, 571, 571], "ζ = 1/2*": [56, 56, 105, 123, 125, 126, 126, 139, 139, 149, 151, 151, 152, 159, 160, 160, 173, 175, 182, 182, 185, 189, 192, 195, 196, 199, 199, 199, 201, 201, 201, 204, 209, 209, 214, 215, 215, 215, 215, 218, 220, 222, 234, 234, 241, 251, 259, 259, 259, 263, 266, 266, 271, 271, 271, 277, 277, 278, 283, 285, 285, 296, 298, 300, 302, 308, 308, 314, 316, 465, 472, 474, 474, 474, 501, 532, 538, 538, 551, 554, 554, 561, 562, 562, 571, 571, 571], "ζ = 1": [103, 103, 107, 107, 117, 120, 136, 136, 146, 146, 147, 147, 152, 156, 160, 171, 174, 176, 183, 183, 184, 185, 193, 193, 198, 199, 204, 204, 206, 207, 207, 208, 209, 209, 210, 216, 216, 221, 221, 221, 222, 230, 234, 235, 242, 242, 244, 245, 245, 252, 258, 258, 264, 268, 268, 275, 276, 276, 285, 285, 286, 288, 302, 303, 304, 314, 314, 315, 317, 462, 475, 475, 476, 478, 493, 532, 547, 547, 550, 554, 554, 554, 560, 560, 567, 567, 571]}, "(ζ, ζ, 0)": {"ζ = 0": [0, 0, 0, 131, 131, 131, 135, 135, 135, 146, 146, 153, 153, 153, 171, 182, 182, 182, 186, 186, 186, 189, 189, 190, 190, 190, 191, 191, 191, 196, 203, 203, 203, 210, 210, 210, 211, 211, 216, 216, 216, 232, 232, 232, 240, 263, 267, 267, 267, 275, 275, 275, 275, 275, 275, 281, 281, 281, 286, 286, 286, 290, 290, 297, 297, 297, 311, 311, 317, 469, 469, 473, 473, 473, 506, 531, 531, 531, 553, 553, 553, 568, 568, 568, 571, 571, 571], "ζ = 1/2*": [76, 78, 114, 116, 120, 127, 132, 141, 141, 143, 146, 149, 149, 152, 159, 174, 174, 180, 182, 187, 188, 189, 190, 193, 194, 196, 199, 199, 202, 203, 204, 205, 207, 209, 212, 213, 214, 215, 220, 221, 222, 224, 231, 235, 241, 242, 250, 254, 260, 261, 261, 264, 264, 270, 275, 275, 277, 278, 281, 286, 292, 294, 302, 303, 305, 305, 310, 310, 318, 467, 468, 471, 475, 482, 496, 538, 539, 541, 549, 553, 555, 557, 558, 560, 568, 572, 572], "ζ = 1": [103, 103, 107, 107, 117, 120, 136, 136, 146, 146, 147, 147, 152, 156, 160, 171, 174, 176, 183, 183, 184, 185, 193, 193, 198, 199, 204, 204, 206, 207, 207, 208, 209, 209, 210, 216, 216, 221, 221, 221, 222, 230, 234, 235, 242, 242, 244, 245, 245, 252, 258, 258, 264, 268, 268, 275, 276, 276, 285, 285, 286, 288, 302, 303, 304, 314, 314, 315, 317, 462, 475, 475, 476, 478, 493, 532, 547, 547, 550, 554, 554, 554, 560, 560, 567, 567, 571]}, "(ζ, ζ, ζ)": {"ζ = 0": [0, 0, 0, 131, 131, 131, 135, 135, 135, 146, 146, 153, 153, 153, 171, 182, 182, 182, 186, 186, 186, 189, 189, 190, 190, 190, 191, 191, 191, 196, 203, 203, 203, 210, 210, 210, 211, 211, 216, 216, 216, 232, 232, 232, 240, 263, 267, 267, 267, 275, 275, 275, 275, 275, 275, 281, 281, 281, 286, 286, 286, 290, 290, 297, 297, 297, 311, 311, 317, 469, 469, 473, 473, 473, 506, 531, 531, 531, 553, 553, 553, 568, 568, 568, 571, 571, 571], "ζ = 1/4*": [48, 48, 92, 122, 122, 131, 132, 134, 134, 148, 148, 151, 151, 156, 170, 174, 174, 178, 184, 184, 186, 186, 188, 190, 190, 197, 198, 198, 200, 200, 205, 205, 206, 207, 212, 212, 214, 216, 216, 219, 219, 222, 232, 232, 239, 253, 258, 265, 265, 267, 267, 271, 271, 273, 274, 277, 277, 278, 281, 287, 287, 297, 297, 302, 302, 302, 308, 308, 317, 469, 469, 472, 472, 478, 502, 534, 535, 535, 550, 554, 554, 562, 562, 563, 570, 570, 574], "ζ = 1/2": [91, 91, 92, 92, 129, 133, 133, 133, 145, 145, 152, 152, 152, 162, 163, 170, 174, 174, 182, 182, 184, 184, 191, 191, 193, 198, 200, 202, 202, 202, 202, 203, 210, 210, 211, 216, 216, 220, 221, 221, 222, 222, 224, 233, 233, 243, 247, 260, 260, 262, 262, 266, 266, 271, 275, 275, 277, 278, 280, 291, 291, 299, 302, 302, 304, 304, 305, 305, 319, 469, 469, 470, 470, 487, 493, 540, 542, 542, 545, 552, 552, 557, 557, 560, 569, 569, 575]}}, "density_of_states": {"bin_width_cm-1": 40, "percent_of_modes": [0, 1, 4, 12, 15, 20, 15, 13, 0, 0, 0, 5, 2, 9, 4]}, "mean_frequency_cm-1": 280, "mean_frequency_by_element_cm-1": {"Ti": 217, "Ni": 221, "B": 507}, "debye_temperature_of_the_mean_frequency_K": 536, "widest_gap_cm-1": 143, "branch_groups": [{"branches": 69, "range_cm-1": [0, 319], "kinetic_energy_percent": {"Ni": 85, "Ti": 13}}, {"branches": 6, "range_cm-1": [462, 506], "kinetic_energy_percent": {"B": 90}}, {"branches": 12, "range_cm-1": [531, 575], "kinetic_energy_percent": {"B": 94}}], "zero_point_energy_meV_per_atom": 52.0, "vibrational_free_energy_meV_per_atom": {"50 K": 52, "100 K": 50, "200 K": 40, "298 K": 21, "600 K": -76, "1000 K": -263}, "vibrational_entropy_J_per_K_mol_atoms": {"50 K": 0.8, "100 K": 4.9, "200 K": 14.7, "298 K": 22.5, "600 K": 38.4, "1000 K": 50.8}, "isochoric_heat_capacity_J_per_K_mol_atoms": {"50 K": 2.6, "100 K": 9.9, "200 K": 17.9, "298 K": 21.1, "600 K": 23.8, "1000 K": 24.5}, "isochoric_specific_heat_at_298_K_J_per_g_K": 0.442, "mean_on_site_force_constant_N_per_m": {"Ti": 143, "Ni": 188, "B": 169}, "rms_displacement_along_one_axis_at_298_K_Å": {"Ti": 0.069, "Ni": 0.064, "B": 0.072}, "rms_displacement_along_one_axis_at_0_K_Å": {"Ti": 0.042, "Ni": 0.038, "B": 0.058}}, "structure": {"cell": {"a": 10.429}, "sites": [["Ti", "4a", 0, 0, 0], ["Ti", "8c", 0.25, 0.25, 0.25], ["Ni", "32f", 0.3829, 0.3829, 0.3829], ["Ni", "48h", 0, 0.1709, 0.1709], ["B", "24e", 0.2681, 0, 0]], "relaxed_in": "r²SCAN", "starting_structure": "a calculated one from the Materials Project"}, "ground_state": {"method": "r²SCAN", "program": "dft", "energy_above_hull_meV_per_atom": 0, "magnetic_order": "none"}, "notes_on_the_results": {"notes": ["The zone's boundary is listed only where a wave doubles the cell. The softest mode there has 84% of its kinetic energy on Ni and 13% on Ti, and moves the atoms mostly across the wavevector."]}, "run_times": {"this_property": ["r²SCAN single point, 26 runs: from 15 s (29 atoms, 8×8×8 k-mesh) to 14 min (58 atoms, 256 k-points) on 16 vCPUs, summing to 3.3 h.", "phonopy, phonon spectrum and thermal properties from given force constants (29 atoms): 2 s on 4 vCPUs (Intel Xeon).", "phonopy, phonon density of states from given force constants (29 atoms): 2 s on 4 vCPUs (Intel Xeon).", "phonopy, phonon dispersion from given force constants (29 atoms): 2 s on 4 vCPUs (Intel Xeon).", "Together these used 53 vCPU-hours."]}}